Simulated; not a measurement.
{"formula": "V2Pt9In", "space_group": "P4/mmm", "property": "altermagnetism and spin splitting", "method": {"name": "r²SCAN", "program": "dft", "known_error": "Its classing of a given order agreed with a second analysis for all 137 antiferromagnets in our tests, so it is as sure as the calculated order and structure."}, "notes": ["The values leave out spin–orbit coupling.", "The remaining notes are on the crystal's structure and ground state.", "r²SCAN can give a metal moments that are too large, or that the real one lacks, and can choose the wrong order."], "values": {"is_altermagnet": false, "largest_spin_moment_within_a_sphere_μB": 1.4}, "structure": {"cell": {"a": 3.923, "c": 11.885}, "sites": [["V", "2g", 0, 0, 0.3331], ["Pt", "1c", 0.5, 0.5, 0], ["Pt", "2e", 0, 0.5, 0.5], ["Pt", "2h", 0.5, 0.5, 0.3383], ["Pt", "4i", 0, 0.5, 0.1779], ["In", "1a", 0, 0, 0]], "relaxed_in": "r²SCAN", "starting_structure": "a calculated one from the Alexandria database"}, "ground_state": {"method": "r²SCAN", "program": "dft", "energy_above_hull_meV_per_atom": 2, "magnetic_order": "antiferromagnetic"}, "notes_on_the_results": {"notes": ["In the calculated order, spins are parallel out to 3.92 Å, and opposed in all of the V–V pairs at 3.97 Å and in none at 5.55 Å. The real crystal's pattern can be another.", "It isn't an altermagnet, since a translation takes one spin's atoms to the other's, which makes the two spins' bands the same at every k-point. None of the orders that were searched is one."]}}